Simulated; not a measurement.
{"formula": "KThCu2P2", "space_group": "P-3m1", "property": "plasma frequency and Fermi velocity", "method": {"name": "r²SCAN", "program": "The DFT code and BoltzTraP2 26.3.1", "known_error": "In our tests on 28 metals, its plasma frequencies missed the measured ones by 13% in the median and were mostly too high, most of all in the magnets Fe and FeSn, at 1.7 and 2.6 times the measured."}, "notes": ["BoltzTraP2 interpolated the bands from 449 irreducible k-points. The sums over the Fermi surface are at 300 K, without spin–orbit coupling. The plasma frequency is Drude's, unscreened. All electrons are taken to have one mean free path λ, which isn't calculated. Correlations that make electrons heavier are left out."], "structure": {"cell": {"a": 4.025, "c": 8.988}, "sites": [["K", "1a", 0, 0, 0], ["Th", "1b", 0, 0, 0.5], ["Cu", "2d", "1/3", "2/3", 0.2836], ["P", "2d", "1/3", "2/3", 0.7184]], "relaxed_in": "r²SCAN", "starting_structure": "a calculated one from the Alexandria database"}, "values": {"plasma_frequency_eV": 2.53, "rms_fermi_velocity_1e5_m_per_s": 3.73, "resistivity_times_mean_free_path_1e-16_ohm_m2": 30.2, "lowest_plasma_frequency_eV": 0.71, "highest_plasma_frequency_eV": 3.06, "resistivity_times_mean_free_path_along_best_axis_1e-16_ohm_m2": 20.9, "resistivity_times_mean_free_path_along_worst_axis_1e-16_ohm_m2": 268}, "ground_state": {"method": "r²SCAN", "program": "dft", "energy_above_hull_meV_per_atom": 5, "magnetic_order": "none"}, "notes_on_the_results": {"notes": ["The plasma frequency is 3.06 eV in the ab plane and 0.71 along c, with a root mean square of 2.53. On their own k-mesh, these sums have 0.37 states per eV and atom at the Fermi level.", "The resistivity times λ is 20.9 × 10⁻¹⁶ Ω m² in the ab plane and 268 along c, with a harmonic mean of 30.2."]}, "run_times": {"this_property": ["r²SCAN single point with band energies, 2 runs (6 atoms, 450 k-points): 16 s (bands at 69 k-points) and 25 s (bands at 202 k-points) on 4 vCPUs (Intel Xeon).", "r²SCAN single point with band energies, 3 runs (6 atoms, 450 k-points): from 9 s (bands at 320 k-points) to 15 s (bands at 449 k-points) on 16 vCPUs (Intel Xeon), summing to 38 s.", "BoltzTraP2, band interpolation and Boltzmann transport, 3 runs (6 atoms, 3 bands): from 2 s (69 irreducible k-points) to 4 s (449 irreducible k-points) on 4 vCPUs (AMD EPYC), summing to 8 s.", "Together these used 13 vCPU-minutes."]}}